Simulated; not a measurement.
{"formula": "SrBi6O4(PO4)4", "space_group": "P-1", "property": "point defect", "of": {"defect": "N on O's site", "site": ["O", "2i", 0.3226, 0.9057, 0.9011]}, "method": {"name": "r²SCAN supercell at one k-point, searched from several starting structures in PBEsol, relaxed in VASP, given its energies by single points in our DFT code, corrected for its size, and set against HSE06's band edges", "program": "VASP 6.6.1 for the supercells' structures, with our DFT code for their energies, our DFT code for the band edges and the permittivity, and pydefect 0.10.1 for the correction", "known_error": "Twenty-four acceptors' levels were 0.26 eV from measured ones on average, and mostly too deep; formation energies were 0.5 eV off for Schottky and Frenkel pairs, nearly all in halides, and a like calculation of neutral oxygen vacancies was 0.8 eV off. All those tests but the oxygen vacancies' had VASP's energies for the supercells, and not our DFT code's. The cells weren't relaxed again in our DFT code, which would usually change the energies only slightly. A capture's relaxation and emission peak are more sensitive to that."}, "notes": ["The remaining notes are on the crystal's structure and ground state.", "With spin–orbit coupling a gap in r²SCAN is usually too narrow, so it needn't be nearer the real one than the gap without."], "values": {"host_band_gap_eV": 4.93, "stable_charges": null, "transition_levels": [{"charges": "+3/-1", "above_valence_band_eV": null, "below_conduction_band_eV": null}], "formation_energy_with_fermi_level_at_valence_band_top_eV": {"+3": null, "+2": null, "+1": null, "0": 3.57, "-1": 4.95}, "formation_energy_with_fermi_level_in_mid_gap_eV": 2.48, "growth_for_these_energies": {"favours_the_defect": "most", "chemical_potentials_from_elements_at_0_K_eV": {"N": -1.03, "O": -2.43}, "in_equilibrium_with": ["elemental Bi", "N₂ gas at 1000 K and 1 bar", "solid BiPO₄ from the Materials Project", "solid Sr₃(PO₄)₂ from the Materials Project"]}, "unpaired_electrons": {"+3": null, "-1": 0}, "capture_of_a_carrier": {"charge_before": 0, "captures": "electron", "zero_phonon_line_eV": 3.56, "relaxation_energy_eV": 1.15, "mean_phonon_energy_meV": 44, "huang_rhys_factor": 26.3, "classical_barrier_to_nonradiative_capture_eV": 1.27, "emission_peak_if_radiative_eV": 2.41, "emission_width_at_300_K_eV": 0.64}}, "structure": {"cell": {"a": 6.979, "b": 7.625, "c": 9.215, "alpha": 107.25, "beta": 93.22, "gamma": 112.18}, "sites": [["Sr", "1a", 0, 0, 0], ["Bi", "2i", 0.1941, 0.6954, 0.6731], ["Bi", "2i", 0.3322, 0.1262, 0.5102], ["Bi", "2i", 0.4352, 0.7892, 0.0837], ["P", "2i", 0.0475, 0.2684, 0.7581], ["P", "2i", 0.3456, 0.3982, 0.2576], ["O", "2i", 0.0477, 0.7891, 0.4142], ["O", "2i", 0.1228, 0.8269, 0.1556], ["O", "2i", 0.1288, 0.261, 0.2782], ["O", "2i", 0.1493, 0.5005, 0.8333], ["O", "2i", 0.2123, 0.1779, 0.76], ["O", "2i", 0.3226, 0.9057, 0.9011], ["O", "2i", 0.353, 0.3261, 0.0844], ["O", "2i", 0.3737, 0.6196, 0.314], ["O", "2i", 0.4449, 0.9702, 0.6343], ["O", "2i", 0.4805, 0.6218, 0.6457]], "relaxed_in": "r²SCAN", "starting_structure": "a measured one from the Crystallography Open Database"}, "ground_state": {"method": "r²SCAN", "program": "our DFT code", "energy_above_hull_meV_per_atom": 0, "magnetic_order": "none"}, "notes_on_the_results": {"notes": ["Charges from +3 to −1 were calculated, in a supercell of 93 atoms whose images lie 10.1 Å apart. There, at one mean-value k-point, away from Γ, VASP relaxed 20 defect structures with PBEsol, and then, with r²SCAN, the best at each charge that the defect held. A relaxation stops, often at its first step in the second functional, once it is predicted to gain under 4 meV more in the first or 8 meV in the second, and that gain is counted. One that runs out of steps may have up to 50 meV left. The size correction (after Kumagai and Oba) uses a static permittivity of 17 to 58 by axis. Of three sites it is on the one that is lowest at a charge of −1, by 0.12 and 0.30 eV in PBEsol. Its other charges were started only there, and on another site its levels may differ. Of the ten sites that O has, only three were calculated.", "Aligned by the mean electrostatic potential, HSE06's valence-band top lies 0.61 eV below r²SCAN's, and its conduction-band bottom 0.21 eV above r²SCAN's, whose gap is 4.11 eV with the supercell's settings. These values leave out spin–orbit coupling, which narrows the ground state's gap by 0.55 eV. Unless it is said below, a deep level stays put while those edges move, so its depth changes by that edge's shift.", "The formation energies and levels are from single points in our DFT code with r²SCAN, at the same k-point, on the structures that VASP relaxed: the perfect cell's and the defect's at charges of +3, +2, +1, 0 and −1. The elements' energies are our DFT code's too, as the chemical potentials are. The structures, the spins, the orbitals that decide which states count and the relaxation that follows a capture are VASP's. So are r²SCAN's own gap and band edges above, and the energy by which the perfect crystal traps a carrier, which therefore compares only roughly with the energies here.", "At a charge of −1, it has 3 Bi at 2.11 to 2.20 Å and 1 Sr at 2.68 Å, where O had 3 Bi at 2.12 to 2.35 Å and 1 Sr at 2.74 Å. At a charge of +3, with two unpaired electrons and 82% of the atoms' spin on one N and one O, it has 1 O at 1.25 Å and 1 Sr at 2.82 Å, where O had 3 Bi at 2.12 to 2.35 Å and 1 Sr at 2.74 Å (of which 3 Bi are now 2.42 to 3.09 Å away), and lies 0.3 Å off the site, and one O atom has moved 1.2 Å towards the defect's site.", "At a charge of 0 the defect can capture an electron from the conduction-band bottom, which frees 3.56 eV. The atoms then move, by 4.3 amu^½ Å in mass-weighted distance, and give 1.15 eV to phonons, so the emission peaks at 2.41 eV. Of that relaxation, 0.37 eV is the correction for the cell's size, mostly for the ions' polarisation beyond it. The motion and its forces are only those within the cell. By the forces that set off that motion, the phonons' mean energy is 44 meV, and so the Huang–Rhys factor is 26. That makes the band 0.53 eV wide at half its height in the cold, and 0.64 eV at 300 K. The two states' parabolas cross 1.3 eV up, which is the classical barrier to capture without light. Any error in HSE06's gap passes into these energies. This capture is at the level (0/−1), 1.38 eV above the valence-band top and 3.56 eV below the conduction-band bottom. That isn't among the levels above, since the state at a charge of 0 didn't come out stable. In that state, with one unpaired electron and 77% of the atoms' spin on one N, it has 3 Bi at 2.19 to 2.34 Å, 1 O at 2.58 Å and 1 Sr at 2.88 Å, where O had 3 Bi at 2.12 to 2.35 Å, 1 O at 2.60 Å and 1 Sr at 2.74 Å. Stiff modes rule the phonons' mean energy, so the Huang–Rhys factor is a lower bound. The electron is taken from its band's edge, though by this method it first traps itself in this crystal, by 0.78 eV, which would lower the zero-phonon line by as much. In our tests in GaN, this method's emission peaks were 0.15 to 0.9 eV too low.", "N₂ and O₂ are taken as no richer than at 1000 K and 1 bar, and all else is at 0 K. With the Fermi level near enough to the valence-band top its energy is below zero, so it would form until it had pushed the Fermi level back.", "No charge more positive than +3 was calculated, though it may reach one, so a level may be missing, and the formation energy too high. Each charge's spin was chosen at a k-point that splits degenerate levels, and in PBEsol unless another came close there, so a higher one may be the true one. Only the nearest neighbours are listed, so longer bonds may be left out. In such a compound of Bi, HSE06's gap may be too wide as well as too narrow, and the levels' depths err with it. The edges' error also passes into the formation energies of charged states, and of those with a shallow or localised carrier.", "With two or more holes, this defect may have a lower structure than the search found, since the atoms around it can then bond or move in more ways than were tried. So the values that this is likeliest to change aren't given, and the others are for the structures that were found.", "The remaining notes are on the crystal's structure and ground state.", "Without spin–orbit coupling, a wide gap in r²SCAN of an oxide of Bi is typically within about 10% of the measured edge of absorption."]}, "run_times": {"this_property": ["Our DFT code, r²SCAN single point (31 atoms, 24 k-points): 7 s on 16 vCPUs (AMD EPYC).", "Our DFT code, r²SCAN single point, 6 runs (93 atoms, 1 k-point): from 1.7 min (charged cell) to 3.3 min (spin-polarised, charged cell) on 4 vCPUs (Intel Xeon), summing to 14 min.", "Our DFT code, HSE06 single point with band energies (31 atoms, 18 k-points, bands at 4 k-points): 3.6 min on 16 vCPUs (AMD EPYC).", "Our DFT code, r²SCAN single point with band energies (31 atoms, 60 k-points, bands at 4 k-points): 19 s on 16 vCPUs (AMD EPYC).", "Our DFT code, r²SCAN DFPT Γ-point phonons, permittivity and Born charges with their ground state (31 atoms, 24 k-points, further k-points of its own for the field's response): 2.0 min on 16 vCPUs (AMD EPYC).", "pydefect, finite-size charge corrections, 24 runs: 2 to 3 s each on 4 vCPUs (AMD EPYC), summing to 56 s.", "Its runs, timed or not, include those on the perfect crystal, and any on an element, but not those behind its hull of competing phases."]}}